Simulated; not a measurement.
{"step": "SiH4* + F* → SiH3* + HF*", "face": "C54-TiSi₂(111)", "about": "Part of a network of reactions for the thermal atomic layer deposition of TiSi2 on itself. The slab was cut from the crystal at rev-vdW-DF2's lattice (a = 4.805, b = 8.267, c = 8.541 Å), and is 6.9 Å thick, with its lowest 42% of atoms held and Si outermost. In rev-vdW-DF2 it had the lowest surface energy of 26 endings of 9 low-index faces that aren't polar, each in its smallest cell, at chemical potentials midway between those of the film's equilibria with its two neighbouring solids. In rev-vdW-DF2's tests of this slab with Cl, CO and an adatom, a finer k-mesh than the energies' moved an energy of adsorption by up to 0.01 eV (1.1%), a wider cell (where the site was the same) by 0.006 eV (0.5%), and more held layers by 0.04 eV (3.5%), where the percentages are of those energies' mean size. The film is taken to be this form of the crystal, though it may grow in another, or be amorphous.", "method": "Plane-wave PAW DFT in our DFT code. rev-vdW-DF2 made the structures and vibrations, from starts that learned potentials proposed, and r²SCAN+rVV10, optB88-vdW and RPBE are single points on those structures. optB88-vdW is close kin to rev-vdW-DF2, so their agreement shows little, and RPBE has no dispersion, so it binds large fragments too weakly. A star marks what is adsorbed. Each fragment is alone in its cell on a clean face, where a film that grows is crowded and rough. Energies are electronic, with no zero-point energy unless they say so. The slab is Ti24Si48, with its lowest 30 atoms held, in a cell of 1.36 nm² by 25 Å, with a dipole correction. Its k-mesh is 2×2 shifted for structures and 3×3 for energies, which are extrapolated from a Gaussian smearing of 0.2 eV. Each energy had a search for lower electronic states. rev-vdW-DF2's also tested for a magnet, and the other methods have spin only where it found one. Wavenumbers are with the slab held still, so by the reduced mass the stretch of a bond to one of its atoms is too low, by up to about half where that atom is much the lighter. Reactants and products are each at their lowest found, and apart, from runs that aren't among those timed here. For a metal complex that any cycle doses, a whole silane, H2, O2, O3 and N2O, that is only among the forms in which it lands from the gas. Atoms count as bonded within 1.22 times the sum of their covalent radii plus 0.1 Å, and hollows of different stacking aren't told apart.", "search": "The learned potential PET-MAD began 18 scans and 40 guesses with the bonds half made, and refined the lowest, which it also tried at 24 other places. Another learned potential climbed from 32 copies of the lowest tops. A second search began from a low pose of SiH4* that DFT had relaxed. DFT tried 3 of the lowest paths, and a lower one may exist. Moves between sites and conformers are taken to be faster than the step. One calculator jumped between all these structures, which is the likely cause of any warning on its trajectory's energy.", "known_errors": ["Against 15 barriers of small molecules on Ru, Rh, Ir and NiAl, derived from measurements (three are those of functionals that match molecular beams, one of them RPBE), the mean absolute error was 0.41 eV (46% of the mean size) in rev-vdW-DF2, 0.50 (55%) in r²SCAN+rVV10, 0.35 (39%) in optB88-vdW and 0.16 (18%) in RPBE. On average rev-vdW-DF2 put the 7 from the gas 0.56 eV (77%) too low, the 5 splittings on the surface 0.29 eV (31%) too low and the 3 recombinations 0.28 eV (22%) too high. In rev-vdW-DF2, 29 differences between them of over 0.2 eV (0.87 on average) were 58% off, and 86% had the right sign. So rev-vdW-DF2 missed our pass mark (0.2 eV and 25%, with differences under 50% off and 85% right in sign). RPBE met it. Trends between faces are barely tested. No measured case had a halogen, a precursor or a large ligand, or was on Mo or a silicide.", "A random 162 steps were searched again on PET-MAD alone, about three times as hard and from another seed. In rev-vdW-DF2 its top was over 0.1 eV lower (about 14% of a typical barrier) in 24, and that much higher in 11. Only 10 of the lower ones were converged saddles that lead to the products, and those were at most 0.5 eV lower.", "As a test of the program alone, VASP made r²SCAN+rVV10 single points on the same structures for 1099 steps of smaller fragments without spin. Its barriers differed from our DFT code's by a mean 0.004 eV (0.6% of their mean size), and by at most 0.03."], "outcome": "The top is a saddle that was converged on DFT's forces, with a negative curvature along its mode. DFT relaxations from its two sides gave the structures before and after it. Those could stop at 0.05 eV/Å, so either may be a shelf and no true minimum.", "top_above_the_reactants_eV": {"rev-vdW-DF2": 1.38, "r²SCAN+rVV10": 1.45, "optB88-vdW": 1.56, "RPBE": 1.86, "range": "0.48 eV, 31% of their mean size (0.18 eV without RPBE)"}, "reaction_energy_eV": {"rev-vdW-DF2": 0.72, "r²SCAN+rVV10": 0.71, "optB88-vdW": 0.89, "RPBE": 0.87, "range": "0.18 eV, 23% of their mean size (0.18 eV without RPBE)", "signs": "agree"}, "rates": {"about": "By transition-state theory, at kT/h over the highest in free energy of the top and the two sides, with no tunnelling, diffusion or count of equivalent paths. Where two fragments meet, a constant is per site, and is to be multiplied by both coverages. The adsorbate's atoms vibrate harmonically on a rigid slab, with imaginary modes and those under 50 cm⁻¹ raised to that, which understates the entropy of what is loosely bound.", "°C": [200, 300, 400], "forward": {"rev-vdW-DF2_zero_point_change_to_the_top_eV": -0.1, "rev-vdW-DF2_prefactor_over_the_top_at_300_°C_per_s": "2.1e+10", "log10_rate_constant_per_s": {"rev-vdW-DF2": [-3.2, -0.9, 0.8], "r²SCAN+rVV10": [-4.0, -1.5, 0.2], "optB88-vdW": [-5.1, -2.5, -0.6], "RPBE": [-8.4, -5.1, -2.9], "range": [5.2, 4.2, 3.7], "range_without_RPBE": [1.9, 1.6, 1.4]}}, "backward": {"rev-vdW-DF2_zero_point_change_to_the_top_eV": -0.13, "rev-vdW-DF2_prefactor_over_the_top_at_300_°C_per_s": "1.6e+11", "log10_rate_constant_per_s": {"rev-vdW-DF2": [5.6, 6.5, 7.2], "r²SCAN+rVV10": [4.8, 5.9, 6.7], "optB88-vdW": [5.6, 6.5, 7.2], "RPBE": [2.0, 3.6, 4.7], "range": [3.6, 2.9, 2.5], "range_without_RPBE": [0.8, 0.6, 0.5]}}}, "in_rev-vdW-DF2": {"apart": {"SiH4*": "no bond to the slab", "F*": "F to 1 Si", "HF*": "no bond to the slab", "SiH3*": "Si to 1 Si and 1 Ti; H to 1 Ti"}, "along_the_path": {"before": {"eV_against_the_top_on_the_structures_mesh": -0.98, "parting_Si1–H5_Å": 1.49, "forming_H5–F6_Å": 3.21, "bonded": "H to 1 Ti; F to 1 Ti"}, "top": {"eV_against_the_top_on_the_structures_mesh": 0.0, "parting_Si1–H5_Å": 1.83, "forming_H5–F6_Å": 1.3, "bonded": "Si to 1 Si and 1 Ti; H to 1 Ti; F to 1 Ti"}, "after": {"eV_against_the_top_on_the_structures_mesh": -0.71, "parting_Si1–H5_Å": 3.7, "forming_H5–F6_Å": 0.95, "bonded": "Si to 1 Si and 1 Ti; H to 1 Ti"}}, "at_the_top": {"bonds_to_the_slab_Å": {"Si1–Si(s)": [2.44], "Si1–Ti(s)": [2.92], "H4–Ti(s)": [1.93], "F6–Ti(s)": [2.14]}, "own_bonds_Å": {"Si1–H2": 1.5, "Si1–H3": 1.5, "Si1–H4": 1.6, "Si1–H5": 1.83}, "bader_charge_e": -0.68, "bader_charges_e": {"Si1": 1.78, "H2": -0.62, "H3": -0.64, "H4": -0.62, "H5": 0.12, "F6": -0.7}, "work_function_eV": {"clean": 4.68, "with_it": 4.71}, "d_band_centre_of_the_bonded_atoms_when_clean_eV": 1.13, "largest_move_of_a_slab_atom_Å": 0.19, "wavenumbers_cm-1": "1126i 98 130 130 195 301 345 359 403 510 691 845 873 939 1148 1570 2098 2133", "structure_Å": "Si1 0.00 0.00 1.62; H2 -0.89 -0.77 2.54; H3 0.83 0.98 2.38; H4 -1.16 0.94 1.03; H5 1.08 -1.44 1.30; F6 1.72 -2.57 1.30; Ti(s) -1.13 0.95 -0.89; Si(s) 0.80 -0.59 -0.60; Ti(s) 1.93 -2.89 -0.81"}}, "notes": ["SiH4* is taken as it lands from the gas, with no full bond from its Si to the slab. A form with one may be much lower, and may be the one in which it lands on another face."], "doubts": ["Some of these results are doubtful; see the notes after them."], "notes_on_the_results": {"doubts": ["SiH4* has a pose 0.14 eV lower in rev-vdW-DF2 that counts as broken, though its Si–H distance is only 1.97 Å, so its energy depends on where a bond is taken to end."]}, "run_times": ["a search for a fragment's poses with the learned potential PET-MAD (77 atoms): 201 s on 16 vCPUs (AMD EPYC).", "a search for a step's saddles with the learned potential PET-MAD, 2 runs (78 atoms): 1,801 to 2,346 s each on 16 vCPUs (AMD EPYC, Intel Xeon).", "rev-vdW-DF2 search for a saddle and its ends in our DFT code, with the learned potential PET-MAD choosing the steps, 3 runs (78 atoms): 1,072 to 3,637 s each on 16 vCPUs (AMD EPYC, Intel Xeon).", "rev-vdW-DF2 relaxation of a slab in our DFT code (72 atoms): 25 s on 16 vCPUs (AMD EPYC).", "rev-vdW-DF2 single point on a slab in our DFT code, with a search for lower electronic states, 3 runs (72 to 78 atoms): 14 to 500 s each on 16 vCPUs (AMD EPYC, Intel Xeon).", "r²SCAN+rVV10 single point on a slab in our DFT code, with a search for lower electronic states, 2 runs (72 to 78 atoms): 85 to 162 s each on 16 vCPUs (AMD EPYC).", "optB88-vdW single point on a slab in our DFT code, with a search for lower electronic states, 2 runs (72 to 78 atoms): 27 to 48 s each on 16 vCPUs (AMD EPYC).", "RPBE single point on a slab in our DFT code, with a search for lower electronic states, 2 runs (72 to 78 atoms): 19 to 36 s each on 16 vCPUs (AMD EPYC).", "searches for saddles and their ends with a learned potential, and not DFT (78 atoms): 28 s on one shared H100.", "rev-vdW-DF2 force constants of an adsorbate by finite differences in our DFT code (78 atoms): 563 s on 16 vCPUs (AMD EPYC)."]}